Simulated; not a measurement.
{"formula": "SrBiNbO6", "space_group": "P-31c", "property": "spin–orbit splittings at the band edges", "method": {"name": "r²SCAN with spin–orbit coupling", "program": "dft", "known_error": "In our tests on 11 semiconductors with no atom heavier than tellurium, r²SCAN's split-off energies were typically 5% under the measured ones (in Carrier and Wei, arXiv:cond-mat/0403409), while its gaps are usually too narrow, and its spin splittings have had only one test against measurement (Sakano et al., arXiv:1205.3005)."}, "notes": ["The bands, and so the gap, were made self-consistent with spin–orbit coupling, with no atom moved.", "The crystal has an inversion, which with time reversal keeps every level twofold, so no band's spins are split.", "Coordinates of k are in the reciprocal axes of the conventional cell.", "The remaining notes are on the crystal's structure and ground state.", "The gap in r²SCAN is typically 20 to 30% too narrow, by our tests."], "structure": {"cell": {"a": 5.479, "c": 10.586}, "sites": [["Sr", "2b", 0, 0, 0], ["Bi", "2c", "1/3", "2/3", 0.25], ["Nb", "2d", "2/3", "1/3", 0.25], ["O", "12i", 0.0139, 0.386, 0.6436]], "relaxed_in": "r²SCAN", "starting_structure": "a calculated one from the Alexandria database"}, "values": {"r²SCAN_gap_without_the_coupling_eV": 2.08, "r²SCAN_gap_with_the_coupling_eV": 2.1, "valence_top_at": "near k = (0.64, −0.32, 0.47)", "conduction_bottom_at": "Γ", "valence_spin_splitting_meV": 0, "valence_spin_splitting_coefficient_α_eV_Å": 0, "conduction_spin_splitting_meV": 0, "conduction_spin_splitting_coefficient_α_eV_Å": 0}, "ground_state": {"method": "r²SCAN", "program": "dft", "energy_above_hull_meV_per_atom": 87, "magnetic_order": "none"}, "notes_on_the_results": {"notes": ["Without the coupling, neither edge is a threefold level that lies clear of the other bands, so no split-off energy is given."]}, "run_times": {"this_property": ["r²SCAN+SOC single point with band energies (18 atoms, 48 k-points, with a search for the band edges over many further k-points): 14 s on 16 vCPUs (AMD EPYC)."]}}